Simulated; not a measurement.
{"formula": "Hf2NiPdCu2Ga2", "space_group": "P-4m2", "property": "orbital make-up of the electronic states", "method": {"name": "r²SCAN, with Löwdin's projections of the states", "program": "our DFT code", "known_error": "In our tests on 61 crystals, our DFT code and VASP agreed within 0.05 eV on a centre and 1 point on a share nine times in ten, but another choice of orbitals often changes a share by 10 to 60% of itself, and typically moves a centre by 0.1 eV, or by 0.3 for an early metal's d and 0.7 for a metal's p."}, "notes": ["Our DFT code projects the states on free atoms' orbitals, made orthogonal by Löwdin's method, and our own script averages over energy, so counts and shares are approximate.", "A shell's centre is the mean energy of the middle 80% of its filled states, over all its element's atoms, and its marks are the means around their 10% and 90% points. Its count includes its share of the bonds, so a formally empty shell has one too.", "Energies are from the Fermi level, and states are counted down to −12 eV, or −17 for Hf 5d, Ga 4s and Ga 4p. A shell may have gaps between its marks, so its centre is a mean and needn't be a level. Weight in a distant band can pull a mark far out, and the centre too.", "Densities of states are of both spins, and are converged to about 5%, except beside narrow peaks and in dips. Those at the Fermi level are averaged over about 0.1 eV, so beside a steep edge they take in its tail.", "The rest of the states lies in shells that aren't named, such as most elements' outer s, or in no orbital, as between the atoms. Most metals' empty p shells aren't projected on, so their neighbours' counts and shares take in part of that weight.", "These states are calculated without spin–orbit coupling, which would split Hf 5d."], "structure": {"cell": {"a": 4.321, "c": 6.31}, "sites": [["Hf", "2g", 0, 0.5, 0.2382], ["Ni", "1a", 0, 0, 0], ["Pd", "1c", 0.5, 0.5, 0.5], ["Cu", "1b", 0.5, 0.5, 0], ["Cu", "1d", 0, 0, 0.5], ["Ga", "2g", 0, 0.5, 0.7604]], "relaxed_in": "r²SCAN", "starting_structure": "a calculated one from the Open Quantum Materials Database"}, "values": {"filled_shells": {"Hf 5d": {"electrons_per_atom": 3.2, "centre_eV": -2.85, "lower_mark_eV": -6.3, "upper_mark_eV": -0.4}, "Ni 3d": {"electrons_per_atom": 8.8, "centre_eV": -2.06, "lower_mark_eV": -3.3, "upper_mark_eV": -0.9}, "Pd 4d": {"electrons_per_atom": 9.2, "centre_eV": -3.92, "lower_mark_eV": -5.3, "upper_mark_eV": -2.2}, "Cu 3d": {"electrons_per_atom": 9.7, "centre_eV": -3.61, "lower_mark_eV": -4.5, "upper_mark_eV": -2.4}, "Ga 4s": {"electrons_per_atom": 1.1, "centre_eV": -7.37, "lower_mark_eV": -9.1, "upper_mark_eV": -2.7}, "Ga 4p": {"electrons_per_atom": 2.7, "centre_eV": -3.38, "lower_mark_eV": -6.2, "upper_mark_eV": -0.7}}, "states_at_the_fermi_level_per_eV_per_atom": 0.33, "mean_states_per_eV_per_atom_in_ranges_from_the_fermi_level": {"−1.5 to 0 eV": 0.61, "−0.3 to 0 eV": 0.47, "0 to 0.3 eV": 0.25, "0 to 1.5 eV": 0.27}, "shares_at_the_fermi_level_percent": {"Hf 5d": 45, "Ga 4p": 16, "Ni 3d": 15, "Cu 3d": 9, "Pd 4d": 6, "Ga 4s": 1, "the rest": 8}, "states_at_the_fermi_level_per_eV_per_atom_of_its_element": {"Hf 5d": 0.59, "Ni 3d": 0.4, "Pd 4d": 0.15, "Cu 3d": 0.12, "Ga 4s": 0.013, "Ga 4p": 0.21}}, "ground_state": {"method": "r²SCAN", "program": "our DFT code", "energy_above_hull_meV_per_atom": 69, "magnetic_order": "none"}, "notes_on_the_results": {"notes": ["Within 1.5 eV of the Fermi level the density of states, per eV and atom and averaged over about 0.1 eV, is highest (0.73) at −1.10 eV. Within 1.5 eV of the Fermi level it is lowest (0.18) at +0.40 eV."]}, "run_times": {"this_property": ["Our DFT code, r²SCAN single point with density of states (8 atoms, 384 k-points, 2,475-point k-mesh for the density of states): 1.9 min on 4 vCPUs (AMD EPYC)."]}}